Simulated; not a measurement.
{"formula": "GaAlAs2", "space_group": "P-4m2", "property": "a dopant's or impurity's charge states, levels and formation energy", "of": {"defect": "V on Al's site"}, "series": ["Guests on Al's site in GaAlAs2 (P-4m2)", "V on Al's site in different crystals"], "results": {"r²SCAN": {"method": {"name": "r²SCAN supercell at one k-point, searched from several starting structures in PBEsol, corrected for its size, and set against HSE06's band edges, with the energies of the states that are stable or nearly so from a larger supercell of 96 atoms at four k-points", "program": "VASP 6.6.1 for the supercells and the alignment of the band edges, and our DFT code for the host's permittivities, gap in HSE06 and competing phases, with our own scripts for the search, the relaxations and the size correction", "known_error": "As it's run here, against 45 measured levels of 3d metals on a site (19 in Si or Ge), this method was 0.21 eV off on average, or 17% of the gap (101% at worst), and mostly too high, where guessing mid-gap is 24% off. Any that it didn't find in the gap (8) count as at its edge. That missed our pass mark, since it often mistook the change from one guest to another. As it's run here, 30 levels of 3d metals were 0.19 eV from measured ones on average, or 22% of their mean depth, and mostly too high. Any that it didn't find in the gap (1) count as at its edge. The tests of the method as it's run here weren't blind: the calculation, and our rules for which values count, were refined after results on those cases had been seen, though nothing was fitted to them. With earlier builds and no larger supercell, a blind test passed our mark on 28 levels of Ti to Cu, nearly all in tetrahedral semiconductors, whose depths were 0.18 eV from measured ones on average (21% of the mean depth), though both in gaps of over 3.5 eV were 0.8 eV too high. Formation energies were checked only for 8 interstitial 3d metals in Si, and were 0.43 eV (16%) from measured ones on average, and mostly too low.", "formation_energies": "They are VASP's, all lowered by 0.03 eV, which is our DFT code's difference from it on single points at a charge of 0, each with its own elements. That is because VASP's PAW files here are lighter."}, "values": {"host_band_gap_in_HSE06_eV": 1.85, "stable_charges": [0, -1], "transition_levels": [{"charges": "0/-1", "above_valence_band_eV": 1.59, "below_conduction_band_eV": 0.26}], "formation_energy_with_fermi_level_at_valence_band_top_eV": {"+2": 1.52, "+1": 1.21, "0": 1.2, "-1": 2.79, "-2": 5.24}, "formation_energy_with_fermi_level_in_mid_gap_eV": 1.2, "growth_for_these_energies": {"favours_the_defect": "most", "chemical_potentials_from_elements_at_0_K_eV": {"V": -1.33, "Al": -1.25}, "in_equilibrium_with": ["solid AlAs from the Materials Project", "solid VAs from the Materials Project"]}, "unpaired_electrons": {"0": 2, "-1": 3}, "capture_of_a_carrier": {"check_of_the_relaxation_energy": {"method": "r²SCAN in VASP, on its own structures, corrected for each cell's size", "in_the_first_supercell_at_one_k_point_eV": 0.17, "in_96_atoms_with_four_k_points_eV": 0.17}, "charge_before": -1, "captures": "hole", "zero_phonon_line_eV": 1.59, "relaxation_energy_eV": 0.17, "mean_phonon_energy_meV": 23, "huang_rhys_factor": 7.2, "classical_barrier_to_nonradiative_capture_eV": 3.01, "emission_peak_if_radiative_eV": 1.42, "emission_width_at_300_K_eV": 0.23}}, "bader_charges": {"method": "Bader's partition of r²SCAN's density in our DFT code, on VASP's structures and spins, in units of e. They are usually much smaller than formal charges.", "by_the_cell's_charge": {"0": {"guest": 1.23, "atom_that_it_replaces": 2.11, "nearest_neighbours": [{"element": "As", "count": 4, "mean_charge": -1.23, "in_the_perfect_crystal": -1.45}]}, "−1": {"guest": 1.11, "atom_that_it_replaces": 2.11, "nearest_neighbours": [{"element": "As", "count": 4, "mean_charge": -1.27, "in_the_perfect_crystal": -1.45}]}}}, "second_code": {"method": "Our DFT code repeated the stable states in r²SCAN as single points on VASP's structures and spins, with its own PAW files and its own energies of the elements. It then searched each for a lower electronic state, with the spin free and the atoms held. The structures, the band edges, any change in a larger supercell and any hydrogen-like estimate are taken from the first calculation, so those aren't checked.", "levels_above_valence_band": {"(0/−1)": {"VASP_eV": 1.59, "dft_eV": 1.59, "difference_as_percent_of_the_gap": 0.2}}, "formation_energy_from_the_elements_in_mid_gap": {"VASP_eV": 1.15, "dft_eV": 1.12, "difference_as_percent": -2.3}, "search_by_charge": {"0": "It found no state more than 0.05 eV lower.", "−1": "It found no state more than 0.05 eV lower."}}}, "HSE06": {"method": {"name": "HSE06 supercell at one k-point, with the atoms relaxed from where r²SCAN left them after a search in PBEsol, and corrected for its size, with r²SCAN's changes of energy in a larger supercell of 96 atoms at four k-points", "program": "Our DFT code, after the semilocal runs in VASP 6.6.1, with our own scripts for the search, the relaxations and the size correction", "known_error": "As it's run here, against 45 measured levels of 3d metals on a site (19 in Si or Ge), this method was 0.18 eV off on average, or 16% of the gap (101% at worst), where guessing mid-gap is 24% off. Any that it didn't find in the gap (7) count as at its edge. That missed our pass mark, since it often mistook the change from one guest to another. As it's run here, 30 levels of 3d metals were 0.18 eV from measured ones on average, or 21% of their mean depth. Any that it didn't find in the gap (5) count as at its edge. The tests of the method as it's run here weren't blind: the calculation, and our rules for which values count, were refined after results on those cases had been seen, though nothing was fitted to them."}, "values": {"host_band_gap_eV": 1.85, "stable_charges": [0, -1], "transition_levels": [{"charges": "0/-1", "above_valence_band_eV": 1.44, "below_conduction_band_eV": 0.41}], "capture_of_a_carrier": {"check_of_the_relaxation_energy": {"method": "r²SCAN in VASP, on its own structures, corrected for each cell's size", "in_the_first_supercell_at_one_k_point_eV": 0.17, "in_96_atoms_with_four_k_points_eV": 0.17}, "charge_before": -1, "captures": "hole", "zero_phonon_line_eV": 1.44, "relaxation_energy_eV": 0.19, "mean_phonon_energy_meV": 25, "huang_rhys_factor": 7.8, "classical_barrier_to_nonradiative_capture_eV": 2.0, "emission_peak_if_radiative_eV": 1.25, "emission_width_at_300_K_eV": 0.24}}}, "DD-RSH-CAM": {"method": {"name": "DD-RSH-CAM supercell at one k-point, with the atoms relaxed from where r²SCAN left them after a search in PBEsol, and corrected for its size, with r²SCAN's changes of energy in a larger supercell of 96 atoms at four k-points", "program": "Our DFT code, after the semilocal runs in VASP 6.6.1, with our own scripts for the search, the relaxations and the size correction", "known_error": "As it's run here, against 42 measured levels of 3d metals on a site (19 in Si or Ge), this method was 0.23 eV off on average, or 19% of the gap (89% at worst), where guessing mid-gap is 24% off. Any that it didn't find in the gap (7) count as at its edge. That missed our pass mark, since it often mistook the change from one guest to another. It gave no value for 3 more. As it's run here, 27 levels of 3d metals were 0.44 eV from measured ones on average, or 51% of their mean depth. We count that as a miss. Any that it didn't find in the gap (7) count as at its edge. It gave no value for 3 more, which may be the harder ones. The tests of the method as it's run here weren't blind: the calculation, and our rules for which values count, were refined after results on those cases had been seen, though nothing was fitted to them."}, "values": {"host_band_gap_eV": 2.01, "stable_charges": [0, -1], "transition_levels": [{"charges": "0/-1", "above_valence_band_eV": 1.32, "below_conduction_band_eV": 0.69}], "capture_of_a_carrier": {"check_of_the_relaxation_energy": {"method": "r²SCAN in VASP, on its own structures, corrected for each cell's size", "in_the_first_supercell_at_one_k_point_eV": 0.17, "in_96_atoms_with_four_k_points_eV": 0.17}, "charge_before": -1, "captures": "hole", "zero_phonon_line_eV": 1.32, "relaxation_energy_eV": 0.23, "mean_phonon_energy_meV": 25, "huang_rhys_factor": 9.4, "classical_barrier_to_nonradiative_capture_eV": 1.26, "emission_peak_if_radiative_eV": 1.09, "emission_width_at_300_K_eV": 0.27}}}}, "agreement": "The functionals r²SCAN, HSE06 and DD-RSH-CAM agree that this defect can turn negative (an acceptor level), and that it is stable at a charge of 0 and −1. A level counts here however deep it is, and needn't dope the crystal. The one level that can be compared is (0/−1): r²SCAN, HSE06 and DD-RSH-CAM put it 86%, 78% and 66% of the way up their gaps, and differ by 20% of the gap. These results aren't independent: the hybrids start from r²SCAN's structures and spins, or from each other's, and try no other charge, and r²SCAN takes HSE06's band edges.", "formation_energy_from_the_elements_in_mid_gap": {"about": "The guest comes from its element at 0 K, and any atom that it replaces returns to its own, so no compound limits their chemical potentials. The Fermi level is in the middle of HSE06's gap, and each method has its own lowest charge there. The elements have r²SCAN's structures and magnetic orders in each method, but for weak moments and moves worth under 0.05 eV, and any change that r²SCAN found in a larger supercell is added in each. Unless it's noted otherwise, the r²SCAN and rev-vdW-DF2 values are VASP's, shifted by our DFT code's difference from it on single points in r²SCAN. The HSE06 value comes from the same code and supercells as its levels, with no dispersion forces. The rev-vdW-DF2 value comes from single points in VASP on r²SCAN's structures and spins, at each charge within 0.5 eV of the lowest in r²SCAN. HSE06's and rev-vdW-DF2's formation energies haven't been checked against measurements. HSE06's value rests on elemental V, and a hybrid is poorly suited to a metal with partly filled d bands.", "r²SCAN": {"program": "VASP, shifted towards our DFT code", "charge": 0, "energy_eV": 1.12}, "HSE06": {"program": "our DFT code", "charge": 0, "energy_eV": 0.63, "by_charge_with_fermi_level_at_valence_band_top_eV": {"0": 0.63, "−1": 2.07}}, "rev-vdW-DF2": {"program": "VASP, shifted towards our DFT code", "charge": 0, "energy_eV": 1.65}, "agreement": {"on_the_sign": "they agree", "spread_eV": 1.02, "spread_as_percent_of_the_mean_size": 90}}, "explaining_quantities": {"about": "These are for the first supercell, and the charges that came out stable, except those whose energy is only an estimate. Each functional relaxes from the last one's structure, and stops once it's predicted to gain under 8 meV more (16 in r²SCAN, after its first step), so distances may be a few hundredths of an Å off its own minimum, or still the last one's. One k-point can split bonds that should be equal, by as much as 6% for a soft centre in a narrow gap, and so a splitting of that size doesn't show a real distortion. A guest's move off its site may be false too. Orbitals are Kohn–Sham ones at the supercell's one k-point, which misses the band edges, and count from that functional's own valence-band top with no correction for the cell's charge, so they aren't transition levels. The nearest atoms needn't all be bonded.", "host_band_edges_on_r²SCAN's_structure_with_the_mean_potentials_aligned": {"r²SCAN": {"valence_band_top_eV": 0.0, "conduction_band_bottom_eV": 1.45}, "HSE06": {"valence_band_top_eV": -0.2, "conduction_band_bottom_eV": 1.65}}, "host_static_permittivity_in_r²SCAN_principal_values": [11.8, 11.8, 11.8], "r²SCAN": {"moments_and_shares": "within VASP's atomic spheres", "nearest_atoms_of_the_replaced_atom_Å": {"As": [2.45, 2.45, 2.46, 2.45]}, "by_charge": {"0": {"nearest_atoms_Å": {"As": [2.47, 2.47, 2.47, 2.47]}, "guest_off_its_site_Å": 0.02, "largest_move_of_a_host_atom_Å": 0.03, "the_cell's_moment_μB": 2, "moment_on_the_guest_μB": 1.95, "highest_filled_orbital": {"eV": -0.14, "percent_on_the_guest": 56}, "lowest_empty_orbital": {"eV": 1.43, "percent_on_the_guest": 70}}, "-1": {"nearest_atoms_Å": {"As": [2.49, 2.49, 2.49, 2.5]}, "guest_off_its_site_Å": 0.13, "largest_move_of_a_host_atom_Å": 0.15, "the_cell's_moment_μB": 3, "moment_on_the_guest_μB": 2.38, "highest_filled_orbital": {"eV": 1.17, "percent_on_the_guest": 71}, "lowest_empty_orbital": {"eV": 1.97, "percent_on_the_guest": 66}}}}, "HSE06": {"moments_and_shares": "Hirshfeld's and Voronoi's, in our DFT code", "nearest_atoms_of_the_replaced_atom_Å": {"As": [2.45, 2.45, 2.46, 2.45]}, "by_charge": {"0": {"no_atom_moved_in_this_functional": true, "nearest_atoms_Å": {"As": [2.47, 2.47, 2.47, 2.47]}, "guest_off_its_site_Å": 0.02, "largest_move_of_a_host_atom_Å": 0.03, "the_cell's_moment_μB": 2, "moment_on_the_guest_μB": 2.04, "highest_filled_orbital": {"eV": -0.24, "percent_on_the_guest": 3}, "lowest_empty_orbital": {"eV": 1.94, "percent_on_the_guest": 48}}, "-1": {"nearest_atoms_Å": {"As": [2.5, 2.51, 2.51, 2.51]}, "guest_off_its_site_Å": 0.14, "largest_move_of_a_host_atom_Å": 0.17, "the_cell's_moment_μB": 3, "moment_on_the_guest_μB": 2.61, "highest_filled_orbital": {"eV": 0.74, "percent_on_the_guest": 49}, "lowest_empty_orbital": {"eV": 2.47, "percent_on_the_guest": 16}}}}, "DD-RSH-CAM": {"moments_and_shares": "Hirshfeld's and Voronoi's, in our DFT code", "nearest_atoms_of_the_replaced_atom_Å": {"As": [2.45, 2.45, 2.45, 2.45]}, "by_charge": {"0": {"nearest_atoms_Å": {"As": [2.48, 2.48, 2.49, 2.49]}, "guest_off_its_site_Å": 0.02, "largest_move_of_a_host_atom_Å": 0.05, "the_cell's_moment_μB": 2, "moment_on_the_guest_μB": 2.08, "highest_filled_orbital": {"eV": -0.22, "percent_on_the_guest": 3}, "lowest_empty_orbital": {"eV": 2.13, "percent_on_the_guest": 44}}, "-1": {"nearest_atoms_Å": {"As": [2.53, 2.54, 2.54, 2.54]}, "guest_off_its_site_Å": 0.15, "largest_move_of_a_host_atom_Å": 0.21, "the_cell's_moment_μB": 3, "moment_on_the_guest_μB": 2.7, "highest_filled_orbital": {"eV": 0.36, "percent_on_the_guest": 36}, "lowest_empty_orbital": {"eV": 2.57, "percent_on_the_guest": 3}}}}}, "structure": {"host": {"relaxed_in": "r²SCAN", "relaxed_by": "our DFT code", "cell": {"a": 4.014, "c": 5.669}, "sites": [["Ga", "1a", 0, 0, 0], ["Al", "1c", 0.5, 0.5, 0.5], ["As", "2g", 0, 0.5, 0.2507]], "starting_structure": "an ordered model of a disordered alloy, made by putting other elements into a structure from the Materials Project or the Crystallography Open Database and relaxing it with the learned potential PET-OMat"}, "defect_in_r²SCAN": {"supercell_vectors_Å": [[-4.014, -8.028, -5.669], [4.014, -8.028, 5.669], [-8.028, 4.014, 5.669]], "the_16_nearest_atoms_from_the_guest_by_charge_Å": {"0": [["As", -0.01, 2.03, 1.4], ["As", -2.01, -0.01, -1.43], ["As", 2.0, -0.01, -1.44], ["As", -0.01, -2.03, 1.4], ["Ga", 2.01, 2.01, 2.82], ["Ga", 2.01, -2.02, 2.81], ["Al", 4.01, -0.01, -0.02], ["Ga", -2.02, 2.01, 2.82], ["Ga", -2.02, -2.02, 2.82], ["Al", 0.0, 4.02, -0.03], ["Al", -4.02, 0.0, -0.02], ["Al", 0.0, -4.03, -0.03], ["Ga", -2.01, 2.0, -2.86], ["Ga", 2.0, -2.02, -2.86], ["Ga", 2.01, 2.01, -2.87], ["Ga", -2.01, -2.01, -2.86]], "-1": [["As", -2.09, 0.0, -1.35], ["As", 0.09, 1.97, 1.52], ["As", 0.08, -1.98, 1.52], ["As", 2.15, -0.01, -1.27], ["Ga", -1.98, 2.01, -2.73], ["Ga", -1.97, -2.01, -2.73], ["Ga", 2.09, 1.98, -2.71], ["Ga", 2.1, -1.99, -2.71], ["Al", 0.05, 3.98, 0.13], ["Al", 0.08, -3.98, 0.13], ["Al", -4.01, 0.0, 0.1], ["Ga", -1.9, 2.02, 2.93], ["Ga", -1.91, -2.02, 2.94], ["Ga", 2.05, -2.03, 2.94], ["Ga", 2.06, 2.03, 2.95], ["Al", 4.13, 0.0, 0.11]]}}}, "notes": {"on all the methods": ["Charges from +2 to −4 were calculated, in a supercell of 48 atoms whose images lie 10.6 Å apart. There, at one mean-value k-point, away from Γ, VASP relaxed 55 defect structures with PBEsol, and then, with r²SCAN, the best at each charge that the defect held. A relaxation stops, often at its first step in the second functional, once it is predicted to gain under 4 meV more in the first or 8 meV in the second (16 after its first step), and that gain is counted. One that runs out of steps may have up to 50 meV left. The size correction (after Kumagai and Oba) uses a static permittivity of 11.8. Of the structures in PBEsol, 16 began from random distortions, at charges of +2, +1, 0 and −1. Where PBEsol left other forms near the best there, the lowest few were relaxed in r²SCAN too. That stage found no clearly lower state that is counted.", "Only the nearest neighbours are listed, so longer bonds may be left out.", "Every value leaves out spin–orbit coupling, which in r²SCAN narrows the host's gap by 0.10 eV (7%).", "The host was relaxed with its symmetry kept. On a coarser k-mesh that both codes took, VASP's gap with the supercell's PAW files differs from our DFT code's in HSE06 by −0.003 eV (−0.2%), and in DD-RSH-CAM by −0.003 eV (−0.2%).", "DD-RSH-CAM's share of exact exchange comes from the electronic permittivity in r²SCAN, and wasn't made self-consistent. Fitted to the screening in the random-phase approximation on r²SCAN's bands, its inverse range is 1.20 Å⁻¹.", "The search can still miss a lower structure. In 91 settled defects of a random sample, twelve further random starting structures at each charge that they held lowered the least energy at some Fermi level by over 0.1 eV in 11, in r²SCAN's first supercell. The median of those falls was 0.4 eV (17% of the gap), and the largest 1.9 eV. Counting unstable charges too, 27 of 424 states fell by over 0.1 eV. This record's values include no such further random structures.", "To scale any error here, 0.1 eV is 5.4% of this crystal's gap in HSE06. The tests and other runs of ours that the methods' notes cite mostly used earlier builds of the programs."], "on r²SCAN": ["Aligned by the mean electrostatic potential, HSE06's valence-band top lies 0.20 eV below r²SCAN's, and its conduction-band bottom 0.19 eV above r²SCAN's, whose gap is 1.45 eV with the supercell's settings. Unless it is said below, a deep level stays put while those edges move, so its depth changes by that edge's shift.", "With r²SCAN, VASP also relaxed the states that are stable or nearly so in a larger supercell, of 96 atoms whose images lie 13.9 Å apart, and corrected them likewise. That changed their energies by +0.06 eV at +1, +0.06 eV at 0 and +0.05 eV at −1. In that cell they and the perfect crystal were last relaxed with four k-points in place of one, which by itself changed their energies by up to 0.07 eV. The results include those changes, while the structures and the relaxation that follows a capture are the first cell's. Any other charge takes the change of the nearest one that was repeated. Counting from the valence-band top, the first cell alone gave (0/−1) at 1.60 eV.", "No positive state was found to be stable in the gap (though the crossing (+1/0) lies only 0.01 eV inside the valence band).", "At a charge of 0, with two unpaired electrons and 87% of the atoms' spin on one V, it has 4 As at 2.47 Å, where Al had 4 As at 2.45 Å. At a charge of −1, with three unpaired electrons and 88% of the atoms' spin on one V, it has 4 As at 2.49 Å, where Al had 4 As at 2.45 Å.", "These energies put the crystal 4 meV per atom above its competing phases of other formulas, which is within the functional's error, so it is taken as level with them, which narrows the chemical potentials' range or fixes them.", "At a charge of −1 the defect can capture a hole from the valence-band top, which frees 1.59 eV. The atoms then move, by 2.5 amu^½ Å in mass-weighted distance, and give 0.17 eV to phonons, so the emission peaks at 1.42 eV. Of that relaxation, 0.03 eV is the correction for the cell's size, mostly for the ions' polarisation beyond it. The motion and its forces are only those within the cell. By the forces that set off that motion, the phonons' mean energy is 23 meV, and so the Huang–Rhys factor is 7.2. That makes the band 0.15 eV wide at half its height in the cold, and 0.23 eV at 300 K. The two states' parabolas cross 3.0 eV up, which is the classical barrier to capture without light. Any error in HSE06's gap passes into these energies. Stiff modes rule the phonons' mean energy, so the Huang–Rhys factor is a lower bound. This isn't the light of a transition within V's own d or f shells, which wasn't calculated. In our tests of an earlier version of this method in GaN, emission peaks were 0.15 to 0.9 eV too low, or 4 to 26% of its gap.", "Where V has a partly filled d or f shell, its levels are less sure, since r²SCAN misplaces such a shell.", "With the Fermi level at the valence-band top, the formation energy is 8.07 eV at a charge of −3. By these runs that charge is never stable, and in a larger cell the defect may not keep it.", "No formation energy is given at a charge of −4, where the spin that lay lowest in PBEsol had some of its charge in a band, so that the one that was kept may be an excited state.", "The chemical potentials rest on energies at 0 K in r²SCAN, by our DFT code, of the elements, the host and any competing phases, each relaxed within its symmetry and searched for lower magnetic states in small cells. Those phases were picked from lists of known and predicted crystals by earlier calculations and learned potentials' estimates, so one may have been missed. Unmeasured cells that seem to be only the host with a little of the guest weren't counted.", "The formation energy depends only on the difference between the two chemical potentials, and other pairs may give the same."], "on HSE06": ["Our DFT code then relaxed the perfect cell and eight of the defect's structures in HSE06, on the same lattice. The perfect cell's atoms hardly moved. The valence-band top and the gap of 1.85 eV are HSE06's by our DFT code for the crystal's own cell, whose atoms were relaxed likewise, but on a k-mesh and with its symmetry kept. That hardly changed the gap.", "At each structure's end our DFT code searched for a lower electronic state, with the net spin free. The atoms were held in that search, so it can miss a state that is lower only once they have moved. At a charge of −4 it found a state 1.09 eV lower, with a net moment of 2.0 μB, which isn't counted, since a carrier is in a band or a wide orbital there, which gains too much by exchange with itself in so small a cell.", "With r²SCAN, VASP also relaxed the states that are stable or nearly so in a larger supercell, of 96 atoms whose images lie 13.9 Å apart, and corrected them likewise. That changed their energies by +0.06 eV at +1, +0.06 eV at 0 and +0.05 eV at −1. In that cell they and the perfect crystal were last relaxed with four k-points in place of one, which by itself changed their energies by up to 0.07 eV. HSE06 wasn't run in that cell, and its energies at those charges are given the same changes. Any other charge takes the change of the nearest one that was repeated.", "As the Fermi level rises through the gap, the defect's charge goes from 0 to −1. (0/−1) lies 1.44 eV above the valence-band top and 0.41 eV below the conduction-band bottom. No positive state was found to be stable in the gap (though the crossing (+1/0) lies only 0.32 eV inside the valence band).", "Counting from the valence-band top, the study from r²SCAN's energies, in the same gap, has (0/−1) at 1.59 eV.", "At a charge of 0, with two unpaired electrons and 93% of the atoms' spin on one V, it has 4 As at 2.47 Å, where Al had 4 As at 2.45 Å. At a charge of −1, with three unpaired electrons and 87% of the atoms' spin on one V, it has 4 As at 2.51 Å, where Al had 4 As at 2.45 Å.", "The defect's own relaxation in HSE06 gained 0.01 eV at +2, 0.00 eV at +1, 0.00 eV at 0, 0.01 eV at −1, 0.01 eV at −2, 0.03 eV at −3 and 0.07 eV at −4.", "At a charge of −1 the defect can capture a hole from the valence-band top, which frees 1.44 eV. The atoms then move, by 2.7 amu^½ Å in mass-weighted distance, and give 0.19 eV to phonons, so the emission peaks at 1.25 eV. Of that relaxation, 0.03 eV is the correction for the cell's size, mostly for the ions' polarisation beyond it. The motion and its forces are only those within the cell. By the forces that set off that motion, the phonons' mean energy is 25 meV, and so the Huang–Rhys factor is 7.8. That makes the band 0.16 eV wide at half its height in the cold, and 0.24 eV at 300 K. The two states' parabolas cross 2.0 eV up, which is the classical barrier to capture without light. Any error in HSE06's gap passes into these energies. Stiff modes rule the phonons' mean energy, so the Huang–Rhys factor is a lower bound. This isn't the light of a transition within V's own d or f shells, which wasn't calculated. This hybrid's light, as it's calculated here, wasn't checked against measurement.", "Where V has a partly filled d or f shell, its levels are less sure, since its starting structures and spins come from semilocal functionals, and a hybrid too can misplace such a shell."], "on DD-RSH-CAM": ["Our DFT code then relaxed the perfect cell and eight of the defect's structures in DD-RSH-CAM, on the same lattice. The perfect cell's atoms moved by up to 0.01 Å, which gained 0.01 eV, and the defect's structures were given the same moves beforehand. The valence-band top and the gap of 2.01 eV are DD-RSH-CAM's by our DFT code for the crystal's own cell, whose atoms were relaxed likewise, but on a k-mesh and with its symmetry kept. That narrowed the gap by 0.01 eV. DD-RSH-CAM's share of exact exchange falls from 100% at short range to 10% at long range, which is the inverse of the crystal's electronic permittivity, and is half way between at 0.4 Å.", "At each structure's end our DFT code searched for a lower electronic state, with the net spin free. The atoms were held in that search, so it can miss a state that is lower only once they have moved. At a charge of +2 it found a state 0.43 eV lower, with a net moment of 2.0 μB, which isn't counted, since a carrier is in a band or a wide orbital there, which gains too much by exchange with itself in so small a cell.", "With r²SCAN, VASP also relaxed the states that are stable or nearly so in a larger supercell, of 96 atoms whose images lie 13.9 Å apart, and corrected them likewise. That changed their energies by +0.06 eV at +1, +0.06 eV at 0 and +0.05 eV at −1. In that cell they and the perfect crystal were last relaxed with four k-points in place of one, which by itself changed their energies by up to 0.07 eV. DD-RSH-CAM wasn't run in that cell, and its energies at those charges are given the same changes. Any other charge takes the change of the nearest one that was repeated.", "As the Fermi level rises through the gap, the defect's charge goes from 0 to −1. (0/−1) lies 1.32 eV above the valence-band top and 0.69 eV below the conduction-band bottom. No positive state was found to be stable in the gap.", "Counting from the valence-band top, the study from r²SCAN's energies, in HSE06's gap of 1.8 eV, has (0/−1) at 1.59 eV. That puts (0/−1) 0.26 eV below HSE06's conduction-band bottom.", "At a charge of 0, with two unpaired electrons and 94% of the atoms' spin on one V, it has 4 As at 2.49 Å, where Al had 4 As at 2.45 Å. At a charge of −1, with three unpaired electrons and 90% of the atoms' spin on one V, it has 4 As at 2.54 Å, where Al had 4 As at 2.45 Å.", "In DD-RSH-CAM some of the charge is in a band at a charge of +1, −3 and −4, so those are left out.", "The defect's own relaxation in DD-RSH-CAM gained 0.01 eV at +2, 0.01 eV at 0, 0.05 eV at −1 and 0.13 eV at −2.", "At a charge of −1 the defect can capture a hole from the valence-band top, which frees 1.32 eV. The atoms then move, by 2.7 amu^½ Å in mass-weighted distance, and give 0.23 eV to phonons, so the emission peaks at 1.09 eV. Of that relaxation, 0.04 eV is the correction for the cell's size, mostly for the ions' polarisation beyond it. The motion and its forces are only those within the cell. By the forces that set off that motion, the phonons' mean energy is 25 meV, and so the Huang–Rhys factor is 9.4. That makes the band 0.18 eV wide at half its height in the cold, and 0.27 eV at 300 K. The two states' parabolas cross 1.3 eV up, which is the classical barrier to capture without light. Any error in DD-RSH-CAM's gap passes into these energies. Stiff modes rule the phonons' mean energy, so the Huang–Rhys factor is a lower bound. This isn't the light of a transition within V's own d or f shells, which wasn't calculated. This hybrid's light, as it's calculated here, wasn't checked against measurement.", "Where V has a partly filled d or f shell, its levels are less sure, since its starting structures and spins come from semilocal functionals, and a hybrid too can misplace such a shell."]}, "run_times": ["HSE06 single point, with a search for lower states, in our DFT code, 2 runs (48 atoms): 213 to 235 s each on 8 vCPUs (AMD EPYC, Intel Xeon).", "HSE06 relaxation, with a search for lower states, in our DFT code, 9 runs (48 atoms): 103 to 2,093 s each on 8 vCPUs (AMD EPYC, Intel Xeon).", "HSE06 band edges of the host in our DFT code, 2 runs (4 atoms): 6 to 10 s each on 16 vCPUs (AMD EPYC, Intel Xeon).", "HSE06 relaxation of the host's own cell in our DFT code (4 atoms): 9 s on 8 vCPUs (AMD EPYC).", "DD-RSH-CAM single point, with a search for lower states, in our DFT code, 2 runs (48 atoms): 261 to 309 s each on 8 vCPUs (AMD EPYC).", "DD-RSH-CAM relaxation, with a search for lower states, in our DFT code, 9 runs (48 atoms): 252 to 3,156 s each on 8 vCPUs (AMD EPYC, Intel Xeon).", "DD-RSH-CAM band edges of the host in our DFT code, 2 runs (4 atoms): 14 to 33 s each on 16 vCPUs (AMD EPYC, Intel Xeon).", "DD-RSH-CAM relaxation of the host's own cell in our DFT code (4 atoms): 11 s on 8 vCPUs (AMD EPYC).", "HSE06 single point of a reference in our DFT code, 2 runs (1 atoms): 7 to 14 s each on 8 vCPUs (AMD EPYC).", "r²SCAN single point, with a search for lower states, in our DFT code, 3 runs (48 atoms): 27 to 76 s each on 8 vCPUs (AMD EPYC).", "r²SCAN single point of a reference in our DFT code, 2 runs (1 atoms): 2 to 3 s each on 8 vCPUs (AMD EPYC)."]}